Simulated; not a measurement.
{"formula": "Cu5Zn", "space_group": "C2/m", "property": "orbital make-up of the electronic states", "method": {"name": "r²SCAN, with Löwdin's projections of the states", "program": "our DFT code", "known_error": "In our tests on 61 crystals, our DFT code and VASP agreed within 0.05 eV on a centre and 1 point on a share nine times in ten, but another choice of orbitals often changes a share by 10 to 60% of itself, and typically moves a centre by 0.1 eV, or by 0.3 for an early metal's d and 0.7 for a metal's p."}, "notes": ["Our DFT code projects the states on free atoms' orbitals, made orthogonal by Löwdin's method, and our own script averages over energy, so counts and shares are approximate.", "A shell's centre is the mean energy of the middle 80% of its filled states, over all its element's atoms, and its marks are the means around their 10% and 90% points. Its count includes its share of the bonds, so a formally empty shell has one too.", "In our tests against measurement (in arXiv:1505.05245 and arXiv:2007.11150), r²SCAN put the d states of Zn and Cd 1.6 to 3.2 eV too high.", "Energies are from the Fermi level, and states are counted down to −12 eV, or −17 for Zn 3d. A shell may have gaps between its marks, so its centre is a mean and needn't be a level. Weight in a distant band can pull a mark far out, and the centre too.", "Densities of states are of both spins, and are converged to about 5%, except beside narrow peaks and in dips. Those at the Fermi level are averaged over about 0.1 eV, so beside a steep edge they take in its tail."], "caution": "Some of these results are doubtful; see the notes after them.", "values": {"filled_shells": {"Cu 3d": {"electrons_per_atom": 9.8, "centre_eV": -3.16, "lower_mark_eV": -4.6, "upper_mark_eV": -2.0}, "Zn 3d": {"electrons_per_atom": 10.0, "centre_eV": -7.74, "lower_mark_eV": -7.9, "upper_mark_eV": -7.1}}, "states_at_the_fermi_level_per_eV_per_atom": 0.28, "mean_states_per_eV_per_atom_in_ranges_from_the_fermi_level": {"−1.5 to 0 eV": 0.33, "−0.3 to 0 eV": 0.29, "0 to 0.3 eV": 0.28, "0 to 1.5 eV": 0.26}, "shares_at_the_fermi_level_percent": {"Cu 3d": 28, "the rest": 72}, "states_at_the_fermi_level_per_eV_per_atom_of_its_element": {"Cu 3d": 0.095, "Zn 3d": 0.008}}, "structure": {"cell": {"a": 8.071, "b": 3.611, "c": 5.104, "beta": 108.53}, "sites": [["Cu", "2a", 0, 0, 0], ["Cu", "4i", 0.3323, 0, 0.1641], ["Cu", "4i", 0.3334, 0, 0.6691], ["Zn", "2c", 0, 0, 0.5]], "relaxed_in": "r²SCAN", "starting_structure": "a calculated one from the Alexandria database"}, "ground_state": {"method": "r²SCAN", "program": "our DFT code", "energy_above_hull_meV_per_atom": 1, "magnetic_order": "none"}, "notes_on_the_results": {"notes": ["Within 1.5 eV of the Fermi level the density of states, per eV and atom and averaged over about 0.1 eV, is highest (0.44) at the lower end of that range. Within 1.5 eV of the Fermi level it is lowest (0.23) at the upper end of that range.", "The rest of the states lies in shells that aren't named, such as most elements' outer s, or in no orbital, as between the atoms. At the Fermi level it is so large that the named shells are a poor description. Most metals' empty p shells aren't projected on, so their neighbours' counts and shares take in part of that weight."]}, "run_times": {"this_property": ["Our DFT code, r²SCAN single point with density of states (6 atoms, 968 k-points, 5,600-point k-mesh for the density of states): 32 s on 16 vCPUs (AMD EPYC)."]}}